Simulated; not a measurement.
{"material": "amorphous SiO₂/largely crystalline HfO₂ with an oxide layer of 50% Ga and 50% Po", "family": "dipole layers between amorphous silica and largely crystalline hafnia", "design": {"dopant": "Ga", "codopant": "Po", "share": 50}, "added_cations_1e14_per_cm2": {"Ga": 3.63, "Po": 3.63}, "method": "Learned potentials made this structure. NEP89 quenched the two films, and PET-MAD relaxed them, and then, with every mass set to 25 u, melted the middle of the stack at 5000 K, held it at 3200 K for 4.5 ps, cooled it to 1400 K in 9 ps and then to 100 K, and relaxed it. r²SCAN at 500 eV (PAW, Γ point, dipole correction) then relaxed it for up to 12 steps, towards 0.12 eV/Å. Atoms tagged 0 stayed where the potentials put them, and those tagged 2 moved as one body. The undoped stacks' and crystalline oxides' values were calculated beforehand in the DFT code, with the same PAW files. A threshold shift is the vacuum step of a blank, which is the same stack with a layer of HfO₂, less this stack's.", "check_against_measurements": "This method missed its check: for six elements, differences between mean shifts were 0.32 V off, where 0.25 was allowed and predicting no change gives 0.44. That supports a large change's direction, and not its size. The other quantities are unchecked. No measured shift was compared for Ga. No measured shift was compared for Po.", "limits": "There is no silicon channel, gate metal or fixed charge, and the layer was put at the interface by hand. The potentials have no explicit long-range electrostatics. PET-MAD's energies favour large dipoles more than r²SCAN's do, so it probably exaggerates differences between layers. The slab's free faces can set its gap. The melt's height is fixed by an assumed volume for each oxide, which the added thickness mostly repeats.", "note": "This is one small glass. Its step scatters from glass to glass by 0.6 to 1.2 V, depending on the layer, so only the mean of many is a prediction. A state's shares are as the DFT code divides it among the atoms, and another division would give other shares.", "zero_of_the_shifts": "The blank only adds HfO₂ to HfO₂, which should shift nothing, yet its vacuum step lies 0.26 ± 0.05 V from that of the stack with no layer, for an unknown cause. So the zero of these shifts is unsure by about that much, and those from the blank were mostly more negative than the measured ones.", "threshold_shift_of_all_cells_V": {"mean": -0.516, "standard_error": 0.066, "cells": 127, "mean_from_the_stack_with_no_layer": -0.252}, "r2SCAN": {"vacuum_step_hafnia_less_silica_eV": -0.406, "slab_gap_eV": 2.434, "highest_filled_state_shares": {"O": 0.96, "Si": 0.0, "Hf": 0.04, "Ga": 0.0, "Po": 0.0}, "lowest_empty_state_shares": {"O": 0.45, "Si": 0.03, "Hf": 0.01, "Ga": 0.0, "Po": 0.51}, "threshold_shift_V": -0.342, "largest_force_left_eV_per_angstrom": 0.248, "dopants": {"Ga": {"effective_coordination_number": 3.8, "oxygen_bond_angstrom": 1.842, "share_of_its_oxygens_on_Si": 0.4, "share_of_its_oxygens_on_Hf": 0.73}, "Po": {"effective_coordination_number": 3.26, "oxygen_bond_angstrom": 2.057, "share_of_its_oxygens_on_Si": 0.43, "share_of_its_oxygens_on_Hf": 0.64}}, "Si_O_Si_bridges": 40, "oxygens_on_one_Si": 16, "O_O_bonds": 0}, "structure_from_the_learned_potentials": {"cell_angstrom": [10.5, 10.5, 29.0], "elements": "O Si Si O Si Si O O O O O O O O Si Si O Si O O Si O Si O O O O O O O O O Si Si Si Si O Si O O O O O O O O O Si Si Si O O Si O Si Si Si O O Si O Si O O O O O O O O Si O O O O Hf O Hf Hf O O Hf O O Hf O O O O O O O O O Hf O O O O Hf Hf O Hf Hf Hf O O Hf O Hf O O Hf Hf Hf O Hf O Hf Hf O Hf O O O O O O O O O O O O Hf O O Hf O O Hf Hf O O O Ga O Po O Ga O Ga O O O Po O O O O Ga O O O Po Po", "tags": "0011110101001001111010101000011110000011100111111000010001011110000010012121122121112112222211121212122112222122222112121111111221211112222112121111111111111111111111", "positions_angstrom": [[3.792, 8.636, 7.652], [7.759, 6.128, 5.919], [9.85, 1.173, 9.485], [9.592, 6.174, 16.085], [0.085, 8.69, 8.982], [1.144, 8.029, 11.911], [2.529, 9.743, 5.723], [4.318, 5.064, 9.862], [0.84, 8.974, 7.526], [9.636, 7.415, 8.787], [9.82, 1.981, 8.055], [0.315, 0.647, 6.035], [1.154, 6.439, 12.203], [5.934, 2.507, 5.629], [5.158, 8.145, 8.393], [7.448, 2.898, 14.526], [6.715, 5.267, 11.055], [3.182, 1.232, 9.036], [8.395, 7.247, 11.452], [5.305, 6.587, 8.011], [4.348, 2.277, 14.542], [7.894, 6.068, 7.53], [3.959, 8.7, 13.102], [7.062, 10.428, 5.583], [6.026, 2.979, 9.955], [6.581, 5.103, 5.471], [7.075, 1.338, 7.781], [5.059, 8.904, 5.346], [7.426, 7.683, 5.51], [5.047, 8.531, 9.934], [4.924, 9.693, 12.245], [6.137, 0.412, 10.188], [8.26, 5.666, 11.269], [0.003, 4.905, 6.058], [1.467, 10.311, 6.808], [2.9, 5.617, 5.852], [6.392, 8.9, 7.651], [5.436, 4.038, 5.936], [1.849, 3.461, 12.036], [1.673, 0.456, 14.859], [8.845, 1.668, 10.668], [0.161, 3.307, 5.905], [8.515, 2.015, 5.732], [4.481, 7.193, 12.731], [2.432, 8.827, 12.496], [0.798, 1.622, 10.131], [2.979, 2.814, 9.454], [8.877, 1.214, 12.276], [6.052, 1.592, 9.067], [7.073, 1.446, 6.162], [10.377, 5.223, 7.657], [4.625, 1.343, 8.36], [3.629, 8.592, 6.016], [8.964, 5.095, 9.874], [6.535, 8.962, 6.012], [9.963, 1.967, 6.435], [4.356, 5.309, 8.276], [4.734, 4.119, 12.204], [9.2, 5.596, 5.337], [5.473, 4.289, 10.771], [3.443, 0.174, 10.243], [4.889, 9.985, 10.674], [9.767, 10.084, 9.27], [1.372, 5.433, 5.384], [4.016, 4.548, 5.265], [2.956, 5.472, 7.478], [5.168, 4.098, 7.552], [2.117, 0.875, 7.881], [5.843, 2.797, 14.335], [3.246, 7.139, 5.444], [9.157, 5.873, 8.51], [8.107, 2.308, 13.168], [4.196, 7.35, 23.735], [8.441, 4.226, 17.749], [0.698, 10.164, 23.69], [3.036, 8.52, 18.596], [4.367, 8.853, 20.038], [0.698, 3.545, 22.2], [4.198, 8.796, 22.213], [4.783, 5.618, 14.984], [5.95, 4.96, 21.718], [3.811, 5.81, 16.725], [5.955, 2.942, 17.952], [7.457, 7.37, 17.226], [4.197, 3.544, 22.202], [9.542, 10.19, 15.302], [1.168, 9.402, 19.473], [5.95, 10.21, 21.728], [0.697, 4.91, 23.675], [7.695, 10.164, 23.69], [7.7, 4.911, 23.675], [2.448, 4.958, 21.719], [7.684, 3.405, 20.089], [2.188, 2.0, 18.764], [7.585, 5.453, 16.499], [7.695, 2.106, 23.731], [10.09, 6.386, 18.9], [7.695, 7.351, 23.734], [0.981, 8.413, 10.322], [5.946, 6.206, 23.305], [9.272, 4.632, 19.559], [4.195, 2.104, 23.733], [0.698, 8.798, 22.215], [1.745, 2.238, 13.659], [4.133, 1.88, 17.93], [2.448, 2.43, 21.918], [9.448, 7.683, 21.924], [7.697, 8.797, 22.214], [9.446, 10.21, 21.734], [6.119, 4.465, 19.342], [5.946, 7.683, 21.922], [2.447, 10.211, 21.731], [9.446, 6.205, 23.305], [9.446, 0.963, 23.314], [2.447, 6.206, 23.305], [0.601, 3.856, 19.989], [2.432, 4.38, 19.392], [0.697, 2.106, 23.73], [7.534, 1.586, 17.731], [5.947, 0.959, 23.312], [2.267, 6.314, 18.6], [8.444, 7.656, 18.913], [7.877, 7.992, 14.362], [1.72, 8.662, 16.786], [4.213, 7.626, 17.357], [4.24, 1.498, 15.975], [9.395, 1.294, 18.589], [9.446, 2.431, 21.92], [4.201, 10.162, 23.687], [5.799, 5.412, 17.568], [4.198, 4.91, 23.676], [1.936, 6.065, 15.858], [7.507, 9.0, 20.025], [7.861, 2.142, 15.877], [0.647, 6.982, 17.146], [9.448, 4.958, 21.718], [5.945, 2.431, 21.919], [7.696, 3.545, 22.201], [2.448, 7.684, 21.923], [4.264, 3.812, 20.055], [8.247, 8.98, 16.058], [2.447, 0.961, 23.313], [3.339, 10.352, 17.642], [0.697, 7.35, 23.734], [0.403, 3.647, 14.372], [0.221, 10.17, 14.008], [7.858, 4.487, 14.74], [10.228, 5.463, 13.97], [9.681, 8.574, 17.534], [5.893, 9.878, 19.868], [8.227, 10.267, 12.394], [8.442, 8.514, 12.743], [10.473, 1.161, 12.838], [10.442, 8.697, 12.874], [7.604, 5.975, 19.666], [3.602, 5.43, 13.365], [9.096, 4.793, 12.347], [3.171, 3.463, 14.644], [5.679, 0.843, 18.904], [3.985, 9.035, 14.666], [2.92, 9.884, 15.834], [7.201, 10.283, 17.059], [3.606, 1.47, 13.357], [3.353, 3.992, 17.642], [1.282, 3.609, 10.179], [0.737, 0.444, 18.183]]}, "structure_after_r2SCAN": {"cell_angstrom": [10.5, 10.5, 29.0], "elements": "O Si Si O Si Si O O O O O O O O Si Si O Si O O Si O Si O O O O O O O O O Si Si Si Si O Si O O O O O O O O O Si Si Si O O Si O Si Si Si O O Si O Si O O O O O O O O Si O O O O Hf O Hf Hf O O Hf O O Hf O O O O O O O O O Hf O O O O Hf Hf O Hf Hf Hf O O Hf O Hf O O Hf Hf Hf O Hf O Hf Hf O Hf O O O O O O O O O O O O Hf O O Hf O O Hf Hf O O O Ga O Po O Ga O Ga O O O Po O O O O Ga O O O Po Po", "tags": "0011110101001001111010101000011110000011100111111000010001011110000010012121122121112112222211121212122112222122222112121111111221211112222112121111111111111111111111", "positions_angstrom": [[3.792, 8.636, 7.652], [7.759, 6.128, 5.919], [9.783, 1.152, 9.455], [9.336, 5.762, 15.444], [0.06, 8.684, 8.946], [1.123, 7.754, 11.744], [2.529, 9.743, 5.723], [4.301, 4.995, 9.848], [0.84, 8.974, 7.526], [9.61, 7.407, 8.776], [9.82, 1.981, 8.055], [0.315, 0.647, 6.035], [1.308, 6.16, 11.742], [5.934, 2.507, 5.629], [5.158, 8.145, 8.393], [7.037, 2.315, 14.346], [6.688, 5.138, 11.024], [3.187, 1.202, 9.053], [8.474, 6.981, 11.275], [5.305, 6.587, 8.011], [3.96, 1.757, 14.32], [7.894, 6.068, 7.53], [3.863, 8.432, 13.035], [7.062, 10.428, 5.583], [6.06, 2.908, 9.906], [6.581, 5.103, 5.471], [7.075, 1.338, 7.781], [5.059, 8.904, 5.346], [7.426, 7.683, 5.51], [5.039, 8.46, 9.94], [4.835, 9.488, 12.245], [6.067, 0.344, 10.208], [8.26, 5.405, 11.229], [0.003, 4.905, 6.058], [1.467, 10.311, 6.808], [2.9, 5.617, 5.852], [6.392, 8.9, 7.651], [5.436, 4.038, 5.936], [1.496, 3.376, 12.126], [1.266, 0.106, 14.826], [8.666, 1.513, 10.57], [0.161, 3.307, 5.905], [8.515, 2.015, 5.732], [4.381, 6.912, 12.718], [2.358, 8.566, 12.412], [0.653, 1.682, 10.179], [2.933, 2.726, 9.618], [8.674, 0.849, 12.092], [6.055, 1.513, 9.071], [7.073, 1.446, 6.162], [10.377, 5.223, 7.657], [4.625, 1.343, 8.36], [3.629, 8.592, 6.016], [8.988, 4.931, 9.798], [6.535, 8.962, 6.012], [9.963, 1.967, 6.435], [4.356, 5.309, 8.276], [4.698, 3.877, 12.117], [9.2, 5.596, 5.337], [5.458, 4.174, 10.714], [3.416, 0.086, 10.212], [4.833, 9.894, 10.697], [9.75, 10.072, 9.2], [1.372, 5.433, 5.384], [4.016, 4.548, 5.265], [2.956, 5.472, 7.478], [5.168, 4.098, 7.552], [2.117, 0.875, 7.881], [5.503, 1.896, 14.015], [3.246, 7.139, 5.444], [9.157, 5.873, 8.51], [7.884, 1.837, 13.054], [3.658, 6.684, 23.317], [7.742, 3.953, 17.339], [0.16, 9.498, 23.272], [2.458, 8.064, 18.331], [3.895, 8.26, 19.654], [0.16, 2.878, 21.782], [3.66, 8.13, 21.795], [4.62, 5.232, 14.977], [5.412, 4.293, 21.301], [3.252, 5.373, 16.557], [5.42, 2.515, 17.537], [6.943, 6.844, 16.725], [3.659, 2.877, 21.784], [9.069, 9.735, 14.936], [0.57, 8.871, 19.094], [5.411, 9.543, 21.311], [0.159, 4.244, 23.257], [7.157, 9.498, 23.272], [7.162, 4.245, 23.257], [1.91, 4.292, 21.301], [7.174, 2.767, 19.615], [1.633, 1.552, 18.48], [6.594, 4.973, 16.078], [7.157, 1.44, 23.313], [9.565, 5.856, 18.453], [7.157, 6.685, 23.316], [0.968, 8.408, 10.25], [5.408, 5.54, 22.887], [8.71, 4.106, 19.117], [3.657, 1.438, 23.315], [0.16, 8.132, 21.798], [1.336, 1.862, 13.554], [3.63, 1.456, 17.751], [1.91, 1.763, 21.5], [8.91, 7.017, 21.506], [7.159, 8.131, 21.796], [8.908, 9.544, 21.316], [5.591, 3.935, 19.081], [5.408, 7.017, 21.504], [1.908, 9.544, 21.313], [8.908, 5.538, 22.887], [8.908, 0.296, 22.896], [1.909, 5.54, 22.887], [0.018, 3.31, 19.562], [1.855, 3.792, 19.045], [0.159, 1.44, 23.312], [7.02, 1.138, 17.567], [5.408, 0.292, 22.894], [1.734, 5.795, 18.218], [7.867, 7.056, 18.474], [7.293, 7.713, 13.992], [1.229, 8.251, 16.462], [3.636, 7.22, 17.048], [3.724, 0.995, 15.762], [8.932, 0.866, 18.313], [8.908, 1.765, 21.502], [3.663, 9.496, 23.269], [5.1, 5.05, 17.523], [3.66, 4.244, 23.258], [1.554, 5.682, 15.431], [6.972, 8.39, 19.6], [7.471, 1.6, 15.715], [0.129, 6.596, 16.788], [8.91, 4.292, 21.3], [5.407, 1.764, 21.501], [7.158, 2.879, 21.783], [1.91, 7.018, 21.505], [3.718, 3.083, 19.624], [7.718, 8.6, 15.723], [1.909, 0.295, 22.895], [2.834, 9.926, 17.519], [0.159, 6.684, 23.316], [0.105, 3.151, 14.515], [-0.031, 9.727, 13.88], [7.102, 3.914, 14.506], [10.409, 5.032, 13.864], [9.139, 8.033, 17.125], [5.391, 9.326, 19.445], [8.134, 9.867, 11.999], [8.257, 8.186, 12.571], [10.257, 0.751, 12.674], [10.372, 8.219, 12.798], [7.107, 5.441, 19.416], [3.533, 5.109, 13.238], [8.966, 4.546, 12.384], [3.012, 3.113, 14.403], [5.188, 0.426, 18.69], [3.803, 8.76, 14.597], [2.623, 9.572, 15.674], [6.739, 9.788, 16.934], [3.111, 1.017, 13.164], [2.764, 3.493, 17.291], [1.232, 3.61, 10.217], [0.218, 0.007, 17.881]]}, "run_times": ["melt and quench of 2 cells with the learned potential PET-MAD, 64 runs (166 atoms): 2,006 to 6,921 s each on 4 vCPUs (AMD EPYC, Intel Xeon).", "r²SCAN relaxation, 128 runs (166 atoms): 451 to 1,874 s each on 16 vCPUs (AMD EPYC, Intel Xeon).", "HSE06 single point, 4 runs (166 atoms): 658 to 1,834 s each on 16 vCPUs (AMD EPYC, Intel Xeon)."]}